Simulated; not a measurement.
{"formula": "La4ScTe5", "space_group": "R-3m", "property": "Bader charges", "method": {"name": "r²SCAN+rVV10, with Bader's analysis of the density", "program": "our DFT code", "known_error": "In our tests on over 100 crystals, our DFT code's and VASP's mean charges of an element differed by 0.01 e in the median, and by about 0.3 e at most, in perchlorates, where our DFT code's match a calculation with all the electrons."}, "notes": ["A Bader charge is not an oxidation state: in a salt it's usually smaller, and in an alloy it also counts how the atoms share the space.", "Our own script averages the atoms' charges, and gives any maximum of the density on a bond between two like atoms of a non-metal or metalloid to those atoms.", "Electrons between the atoms, as in an electride, count as an atom's unless the density has a maximum there.", "The values leave out spin–orbit coupling."], "structure": {"cell": {"a": 4.44, "c": 56.033}, "sites": [["La", "6c", 0, 0, 0.2015], ["La", "6c", 0, 0, 0.396], ["Sc", "3a", 0, 0, 0], ["Te", "3b", 0, 0, 0.5], ["Te", "6c", 0, 0, 0.0971], ["Te", "6c", 0, 0, 0.306]], "relaxed_in": "r²SCAN+rVV10", "starting_structure": "a calculated one from the Alexandria database"}, "values": {"mean_charges_e": {"La": 1.48, "Sc": 1.53, "Te": -1.49}, "mean_basin_volumes_Å3": {"La": 24.7, "Sc": 13.2, "Te": 41.4}}, "ground_state": {"method": "r²SCAN+rVV10", "program": "our DFT code", "energy_above_hull_meV_per_atom": 29, "magnetic_order": "none"}, "run_times": {"this_property": ["Our DFT code, r²SCAN+rVV10 single point with Bader charges (10 atoms, 361 k-points): 19 s on 16 vCPUs (AMD EPYC)."]}}